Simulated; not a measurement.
{"material": "amorphous SiO₂/largely crystalline HfO₂ with an oxide layer of 50% B and 50% Ca, at 10.9×10¹⁴ cations/cm²", "family": "thinner and thicker dipole layers between amorphous silica and largely crystalline hafnia", "design": {"dopant": "B", "codopant": "Ca", "share": 50, "cations": 12}, "added_cations_1e14_per_cm2": {"B": 5.44, "Ca": 5.44}, "method": "Learned potentials made this structure. NEP89 quenched the two films, and PET-MAD relaxed them, and then, with every mass set to 25 u, melted the middle of the stack at 5000 K, held it at 3200 K for 4.5 ps, cooled it to 1400 K in 9 ps and then to 100 K, and relaxed it. r²SCAN at 500 eV (PAW, Γ point, dipole correction) then relaxed it for up to 12 steps, towards 0.12 eV/Å. Atoms tagged 0 stayed where the potentials put them, and those tagged 2 moved as one body. The undoped stacks' and crystalline oxides' values were calculated beforehand in the DFT code, with the same PAW files. A threshold shift is the vacuum step of a blank, which is the same stack with a layer of HfO₂, less this stack's. The blank's layer has as many cations as this one. What HSE06 adds to the blank is taken from a blank with eight. No cell was tested for whether bonds still join the silica to the hafnia.", "check_against_measurements": "At this dose the method failed its check. With La, Al and Y, mean shifts from the blank were 0.37 V off, where predicting no shift gives 0.29, though the three came out in the measured order. From the stack with no layer, which wasn't the check's zero, they were 0.20 V off. The measured values were interpolated or scaled from other doses, and the other elements and quantities are unchecked at this one. No measured shift was compared for B. No measured shift was compared for Ca.", "limits": "There is no silicon channel, gate metal or fixed charge, and the layer was put at the interface by hand. The potentials have no explicit long-range electrostatics. PET-MAD's energies favour large dipoles more than r²SCAN's do, so it probably exaggerates differences between layers. The slab's free faces can set its gap. The melt's height is fixed by an assumed volume for each oxide, which the added thickness mostly repeats.", "note": "This is one small glass. Its step scatters from glass to glass by 0.6 to 1.2 V, depending on the layer, so only the mean of many is a prediction. A state's shares are as the DFT code divides it among the atoms, and another division would give other shares.", "zero_of_the_shifts": "The blank only adds HfO₂ to HfO₂, which should shift nothing, yet its vacuum step lies 0.41 ± 0.05 V from that of the stack with no layer, for an unknown cause. So the zero of these shifts is unsure by about that much, and those from the blank were mostly more negative than the measured ones.", "threshold_shift_of_all_cells_V": {"mean": -0.853, "standard_error": 0.074, "cells": 128, "mean_from_the_stack_with_no_layer": -0.443}, "r2SCAN": {"vacuum_step_hafnia_less_silica_eV": -0.397, "slab_gap_eV": 4.226, "highest_filled_state_shares": {"O": 0.94, "Si": 0.0, "Hf": 0.04, "Ca": 0.01, "B": 0.0}, "lowest_empty_state_shares": {"O": 0.62, "Si": 0.18, "Hf": 0.15, "Ca": 0.05, "B": 0.01}, "threshold_shift_V": -1.526, "largest_force_left_eV_per_angstrom": 0.108, "dopants": {"B": {"effective_coordination_number": 2.96, "oxygen_bond_angstrom": 1.374, "share_of_its_oxygens_on_Si": 0.24, "share_of_its_oxygens_on_Hf": 0.59}, "Ca": {"effective_coordination_number": 4.81, "oxygen_bond_angstrom": 2.299, "share_of_its_oxygens_on_Si": 0.19, "share_of_its_oxygens_on_Hf": 0.73}}, "Si_O_Si_bridges": 45, "oxygens_on_one_Si": 6, "O_O_bonds": 0}, "structure_from_the_learned_potentials": {"cell_angstrom": [10.5, 10.5, 29.0], "elements": "O O O O O O Si O Si Si Si O O O O O Si Si Si O O O O O O Si Si Si O O O Si O O O O Si O O O O Si O O O O Si Si O O Si Si O O Si O O O O O Si Si Si Si O O O Si O O O Si O O Hf O O Hf Hf Hf O O O Hf O O O O Hf O O O Hf O O Hf O O O O Hf O Hf O O Hf O O O O O O Hf Hf Hf O Hf Hf O O O Hf Hf O Hf O O O Hf O Hf O O O O O O O O Hf Hf O O Hf Ca Ca O O Ca B O O B O O O O O O B O B B O B Ca O O O Ca Ca", "tags": "010001100100101110101101100111011110100001101111011100001100000110101010222211121121122122122121222111221222211122111111122211121211212121222211111111111111111111111111111", "positions_angstrom": [[2.609, 7.785, 8.039], [6.493, 5.034, 11.415], [5.663, 5.964, 8.255], [4.306, 8.141, 6.09], [8.296, 1.01, 5.927], [6.831, 7.746, 11.788], [9.19, 2.677, 10.816], [8.242, 5.737, 7.25], [5.286, 4.387, 8.189], [9.763, 4.941, 12.711], [10.488, 8.053, 6.204], [6.395, 3.799, 7.18], [2.44, 3.78, 12.937], [2.153, 3.563, 5.47], [5.317, 3.669, 9.612], [0.97, 9.755, 9.424], [2.104, 4.756, 11.665], [8.825, 5.439, 5.764], [1.316, 8.236, 8.919], [3.838, 4.085, 7.527], [4.84, 0.996, 10.01], [3.271, 5.898, 11.558], [0.274, 1.742, 5.76], [7.595, 2.686, 10.567], [5.78, 10.315, 12.178], [6.728, 1.001, 6.257], [0.624, 3.317, 6.004], [4.722, 1.069, 11.645], [7.709, 6.698, 9.592], [9.8, 1.129, 10.606], [6.477, 1.127, 7.885], [5.774, 0.179, 9.005], [0.69, 5.396, 12.049], [6.662, 9.636, 9.924], [5.46, 2.52, 11.985], [6.797, 8.0, 7.274], [0.928, 3.392, 9.119], [1.538, 8.068, 5.686], [9.853, 0.628, 7.955], [2.889, 5.972, 6.015], [6.051, 10.086, 5.833], [3.117, 7.509, 11.39], [1.362, 1.824, 9.174], [4.785, 4.361, 5.11], [3.28, 0.826, 12.179], [1.968, 4.129, 10.142], [2.822, 3.217, 14.415], [0.233, 0.677, 9.291], [9.567, 6.902, 5.466], [9.93, 3.594, 9.724], [5.906, 8.951, 11.219], [7.44, 6.354, 11.163], [9.976, 4.324, 5.435], [4.895, 9.647, 8.155], [7.15, 6.618, 8.068], [6.222, 2.207, 5.273], [2.922, 8.107, 12.934], [1.8, 7.702, 10.42], [7.487, 4.775, 5.001], [0.604, 3.731, 7.559], [3.409, 4.463, 5.993], [5.507, 8.925, 6.836], [6.265, 3.812, 5.559], [6.222, 3.502, 10.933], [4.451, 8.281, 10.852], [0.049, 7.833, 7.856], [9.471, 3.34, 12.262], [2.859, 7.511, 6.455], [8.787, 5.991, 11.926], [9.984, 9.557, 5.855], [7.279, 8.906, 14.787], [9.77, 0.587, 6.348], [8.702, 3.669, 21.985], [1.71, 8.92, 21.992], [6.953, 10.333, 22.47], [3.453, 1.274, 23.999], [0.097, 5.105, 20.222], [1.801, 8.293, 16.365], [5.1, 4.262, 19.488], [5.204, 2.42, 23.573], [3.284, 7.406, 15.204], [9.924, 2.594, 19.518], [3.458, 8.965, 23.95], [10.199, 0.862, 18.57], [3.08, 1.261, 16.687], [1.706, 6.198, 22.182], [6.956, 6.524, 23.994], [0.536, 7.658, 19.558], [6.954, 5.083, 22.469], [1.705, 3.67, 21.988], [2.55, 6.678, 17.49], [5.208, 3.667, 21.986], [3.454, 10.332, 22.473], [5.139, 6.317, 18.742], [8.704, 8.918, 21.988], [4.984, 8.098, 19.956], [10.456, 6.524, 23.996], [5.203, 0.946, 22.184], [6.955, 1.275, 23.995], [8.895, 3.97, 17.299], [7.383, 2.523, 16.905], [1.699, 0.902, 19.103], [8.704, 2.421, 23.57], [3.456, 3.715, 23.944], [3.038, 7.571, 20.076], [1.707, 7.669, 23.574], [1.705, 0.947, 22.184], [10.454, 1.275, 23.997], [3.456, 6.522, 23.995], [8.807, 6.508, 18.585], [8.83, 9.273, 18.17], [3.269, 4.926, 20.327], [10.455, 10.334, 22.473], [3.455, 5.083, 22.468], [9.035, 8.151, 19.82], [8.206, 1.226, 18.333], [6.934, 10.127, 18.54], [1.826, 6.08, 19.393], [7.036, 4.861, 20.41], [3.601, 10.119, 20.368], [8.391, 1.283, 15.578], [5.206, 7.67, 23.57], [1.705, 2.42, 23.572], [10.454, 8.966, 23.948], [3.888, 0.719, 18.426], [5.099, 5.233, 15.246], [6.874, 0.196, 20.39], [8.705, 0.944, 22.182], [1.784, 9.317, 19.862], [5.203, 8.918, 21.985], [4.485, 6.33, 16.774], [6.702, 3.47, 18.554], [5.206, 6.195, 22.18], [2.282, 9.324, 17.939], [6.952, 8.966, 23.945], [6.55, 3.365, 15.342], [6.955, 3.717, 23.946], [5.821, 1.054, 17.525], [10.452, 3.717, 23.943], [10.454, 5.085, 22.47], [8.705, 7.67, 23.573], [8.706, 6.197, 22.182], [10.299, 10.028, 20.266], [8.802, 4.649, 19.183], [7.717, 2.213, 20.363], [7.73, 0.255, 13.697], [0.103, 7.417, 16.15], [2.232, 10.003, 15.228], [1.484, 0.043, 13.126], [2.457, 0.814, 15.597], [3.978, 4.343, 17.484], [10.492, 0.773, 16.576], [9.675, 0.741, 15.463], [5.944, 7.668, 16.226], [7.01, 8.206, 19.764], [2.089, 1.764, 14.595], [9.686, 5.044, 14.265], [9.974, 0.188, 14.247], [5.09, 8.316, 14.008], [2.667, 4.192, 17.109], [2.284, 4.118, 15.725], [3.784, 7.943, 14.048], [5.362, 3.915, 15.046], [4.401, 3.057, 14.547], [6.102, 8.302, 15.009], [0.096, 5.033, 16.171], [4.145, 2.437, 19.409], [5.009, 9.342, 18.431], [1.637, 4.317, 18.005], [1.765, 2.95, 19.93], [8.447, 7.678, 16.458]]}, "structure_after_r2SCAN": {"cell_angstrom": [10.5, 10.5, 29.0], "elements": "O O O O O O Si O Si Si Si O O O O O Si Si Si O O O O O O Si Si Si O O O Si O O O O Si O O O O Si O O O O Si Si O O Si Si O O Si O O O O O Si Si Si Si O O O Si O O O Si O O Hf O O Hf Hf Hf O O O Hf O O O O Hf O O O Hf O O Hf O O O O Hf O Hf O O Hf O O O O O O Hf Hf Hf O Hf Hf O O O Hf Hf O Hf O O O Hf O Hf O O O O O O O O Hf Hf O O Hf Ca Ca O O Ca B O O B O O O O O O B O B B O B Ca O O O Ca Ca", "tags": "010001100100101110101101100111011110100001101111011100001100000110101010222211121121122122122121222111221222211122111111122211121211212121222211111111111111111111111111111", "positions_angstrom": [[2.609, 7.785, 8.039], [6.463, 5.009, 11.405], [5.663, 5.964, 8.255], [4.306, 8.141, 6.09], [8.296, 1.01, 5.927], [6.705, 7.735, 11.751], [9.151, 2.648, 10.819], [8.242, 5.737, 7.25], [5.286, 4.387, 8.189], [9.699, 4.996, 12.671], [10.488, 8.053, 6.204], [6.395, 3.799, 7.18], [2.305, 3.727, 12.808], [2.153, 3.563, 5.47], [5.335, 3.648, 9.592], [0.981, 9.759, 9.414], [2.007, 4.792, 11.63], [8.825, 5.439, 5.764], [1.3, 8.236, 8.899], [3.838, 4.085, 7.527], [4.767, 1.021, 9.948], [3.22, 5.886, 11.523], [0.274, 1.742, 5.76], [7.542, 2.608, 10.671], [5.573, 10.304, 12.123], [6.728, 1.001, 6.257], [0.624, 3.317, 6.004], [4.56, 1.078, 11.576], [7.685, 6.708, 9.588], [9.796, 1.107, 10.619], [6.477, 1.127, 7.885], [5.749, 0.196, 9.003], [0.639, 5.497, 12.069], [6.61, 9.661, 9.949], [5.328, 2.505, 11.959], [6.797, 8.0, 7.274], [0.852, 3.387, 9.115], [1.538, 8.068, 5.686], [9.853, 0.628, 7.955], [2.889, 5.972, 6.015], [6.051, 10.086, 5.833], [3.027, 7.485, 11.318], [1.34, 1.836, 9.187], [4.785, 4.361, 5.11], [3.091, 0.845, 12.025], [1.838, 4.207, 10.101], [2.598, 3.112, 14.281], [0.227, 0.675, 9.297], [9.567, 6.902, 5.466], [9.817, 3.518, 9.639], [5.779, 8.94, 11.184], [7.365, 6.359, 11.15], [9.976, 4.324, 5.435], [4.895, 9.647, 8.155], [7.15, 6.618, 8.068], [6.222, 2.207, 5.273], [2.747, 8.135, 12.805], [1.702, 7.63, 10.366], [7.487, 4.775, 5.001], [0.604, 3.731, 7.559], [3.409, 4.463, 5.993], [5.507, 8.925, 6.836], [6.265, 3.812, 5.559], [6.171, 3.472, 10.957], [4.35, 8.258, 10.757], [0.049, 7.833, 7.856], [9.507, 3.393, 12.199], [2.859, 7.511, 6.455], [8.736, 6.045, 11.876], [9.984, 9.557, 5.855], [7.06, 8.908, 14.687], [9.77, 0.587, 6.348], [8.399, 3.6, 21.741], [1.406, 8.851, 21.748], [6.649, 10.265, 22.226], [3.149, 1.205, 23.755], [-0.195, 5.035, 19.996], [1.529, 8.226, 16.148], [4.817, 4.2, 19.279], [4.901, 2.352, 23.329], [3.089, 7.409, 15.049], [9.646, 2.505, 19.304], [3.155, 8.896, 23.706], [9.929, 0.803, 18.332], [2.787, 1.169, 16.467], [1.402, 6.13, 21.938], [6.652, 6.456, 23.75], [0.247, 7.59, 19.31], [6.651, 5.015, 22.225], [1.402, 3.602, 21.744], [2.252, 6.581, 17.255], [4.904, 3.598, 21.742], [3.15, 10.264, 22.23], [4.845, 6.255, 18.517], [8.401, 8.849, 21.744], [4.696, 8.054, 19.72], [10.153, 6.456, 23.753], [4.9, 0.878, 21.941], [6.652, 1.206, 23.751], [8.63, 3.894, 17.109], [7.115, 2.469, 16.693], [1.418, 0.82, 18.873], [8.4, 2.353, 23.326], [3.152, 3.647, 23.7], [2.752, 7.5, 19.846], [1.403, 7.6, 23.33], [1.402, 0.879, 21.94], [10.151, 1.207, 23.753], [3.153, 6.454, 23.751], [8.541, 6.424, 18.361], [8.544, 9.181, 17.925], [2.989, 4.849, 20.1], [10.151, 10.266, 22.229], [3.152, 5.015, 22.224], [8.749, 8.089, 19.587], [7.932, 1.135, 18.092], [6.656, 10.043, 18.275], [1.54, 6.011, 19.191], [6.721, 4.852, 20.175], [3.321, 10.042, 20.115], [8.185, 1.306, 15.351], [4.902, 7.602, 23.326], [1.401, 2.352, 23.328], [10.15, 8.897, 23.704], [3.62, 0.648, 18.195], [4.724, 5.16, 14.984], [6.558, 0.113, 20.128], [8.401, 0.876, 21.938], [1.488, 9.248, 19.628], [4.9, 8.85, 21.742], [4.207, 6.258, 16.56], [6.452, 3.378, 18.37], [4.902, 6.127, 21.936], [2.004, 9.248, 17.711], [6.649, 8.898, 23.701], [6.319, 3.405, 15.152], [6.651, 3.649, 23.702], [5.553, 0.987, 17.252], [10.148, 3.648, 23.7], [10.151, 5.016, 22.226], [8.402, 7.602, 23.329], [8.402, 6.128, 21.939], [9.996, 9.962, 20.017], [8.486, 4.577, 18.985], [7.453, 2.101, 20.122], [7.507, 0.23, 13.549], [-0.158, 7.362, 15.948], [1.956, 9.924, 14.983], [1.245, 0.007, 12.897], [2.156, 0.727, 15.382], [3.738, 4.266, 17.278], [10.27, 0.724, 16.337], [9.457, 0.738, 15.227], [5.734, 7.538, 16.022], [6.722, 8.127, 19.509], [1.803, 1.689, 14.384], [9.503, 5.076, 14.209], [9.737, 0.187, 14.004], [4.898, 8.33, 13.858], [2.426, 4.098, 16.925], [2.026, 4.019, 15.555], [3.598, 7.961, 13.915], [5.086, 3.853, 14.863], [4.167, 2.891, 14.464], [5.896, 8.264, 14.865], [-0.126, 4.99, 16.114], [3.874, 2.362, 19.17], [4.726, 9.271, 18.168], [1.404, 4.22, 17.827], [1.485, 2.861, 19.712], [8.196, 7.553, 16.256]]}, "run_times": ["melt and quench of 2 cells with the learned potential PET-MAD, 64 runs (171 atoms): 2,069 to 6,524 s each on 4 vCPUs (AMD EPYC, Intel Xeon).", "r²SCAN relaxation, 128 runs (171 atoms): 123 to 849 s each on 16 vCPUs (AMD EPYC, Intel Xeon).", "HSE06 single point, 4 runs (171 atoms): 473 to 707 s each on 16 vCPUs (AMD EPYC)."]}